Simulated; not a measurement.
{"formula": "SrAl2O4", "space_group": "P2_1", "property": "surface energy and band edges", "of": {"face": "(0 0 1)", "terminations": ["AlO, with Al at 0.27 Å beneath it as cut", "SrO, with SrO at 0.20 Å beneath it as cut"]}, "method": {"name": "r²SCAN on a slab, with HSE06 for the band edges that are marked so", "program": "dft", "known_error": "In our tests on ten faces, ionisation energies were on average 0.4 eV off in HSE06 and 0.8 in r²SCAN, and up to 1.1 and 1.7 too low (MgO), and seven faces' affinities 0.3 and 0.4 eV off on average, and up to 0.9 and 1.2; the surface energy is untested."}, "notes": ["The band edges are the crystal's own, and leave out the face's states in the gap, which either side may hold.", "The cut breaks 11.0 Sr–O (2.52 to 3.10 Å) and 4.4 Al–O (1.76 Å) bonds per nm², for the two new faces together.", "The slab's two sides differ, so its energy and stress are their means, and any pair of numbers is in the order of the terminations.", "The slab is bare and stoichiometric. A learned potential (PET-OMat) chose its cut and starting positions, from which r²SCAN relaxed it, with its middle held. A reconstruction may have been missed.", "The remaining notes are on the crystal's structure and ground state.", "The gap in r²SCAN is typically 20 to 30% too narrow, by our tests."], "values": {"mean_surface_energy_J_per_m2": 1.3, "ionisation_energy_eV": [7.19, 5.77], "electron_affinity_eV": [2.26, 0.85], "ionisation_energy_hse06_eV": [7.96, 6.53], "electron_affinity_hse06_eV": [2.0, 0.58], "filled_surface_states_above_valence_top_eV": 1.06, "empty_surface_states_below_conduction_bottom_eV": 0.13, "mean_tensile_surface_stress_averaged_over_directions_N_per_m": -0.1, "outer_atoms_move_out_from_slab_middle_A": [{"O": 0.05, "Al": -0.38}, {"O": -0.03, "Sr": -0.42}]}, "structure": {"cell": {"a": 5.163, "b": 8.809, "c": 8.446, "beta": 93.5}, "sites": [["Sr", "2a", 0.1991, 0, 0.0302], ["Sr", "2a", 0.2515, 0.993, 0.4898], ["Al", "2a", 0.2001, 0.3229, 0.3199], ["Al", "2a", 0.2224, 0.3247, 0.7081], ["Al", "2a", 0.2711, 0.6547, 0.2001], ["Al", "2a", 0.2882, 0.6619, 0.8099], ["O", "2a", 0.0626, 0.1983, 0.8284], ["O", "2a", 0.0977, 0.8275, 0.7941], ["O", "2a", 0.1015, 0.5092, 0.7323], ["O", "2a", 0.1182, 0.275, 0.513], ["O", "2a", 0.344, 0.5027, 0.3283], ["O", "2a", 0.3537, 0.6064, 0.0082], ["O", "2a", 0.4085, 0.1769, 0.2686], ["O", "2a", 0.4367, 0.8218, 0.264]], "relaxed_in": "r²SCAN", "starting_structure": "a measured one from the Crystallography Open Database", "slab": {"atoms": 84, "thickness_A": 25.3, "surface_cell": {"a": 5.16, "b": 8.81, "gamma": 90.0}}}, "ground_state": {"method": "r²SCAN", "program": "dft", "energy_above_hull_meV_per_atom": 0, "magnetic_order": "none"}, "notes_on_the_results": {"notes": ["Another cut of this face gives 1.35 J/m², as the mean of its two sides."]}, "run_times": {"this_property": ["The learned potential PET-OMat, first guess at the structure, which DFT may not use (28 atoms): 14 s on 4 vCPUs (AMD EPYC).", "The learned potential PET-OMat, screening and relaxations of candidate slabs, 6 runs: from 2.3 min (at most 128 atoms, 1 face) to 8.6 min (at most 128 atoms, 13 faces) on 16 vCPUs, summing to 30 min.", "r²SCAN single point, 19 runs: from 11 s (56 atoms, 4 k-points, cell with vacuum) to 12 min (84 atoms, 77 k-points, cell with vacuum) on 16 vCPUs, summing to 48 min.", "r²SCAN single point, 5 runs (28 atoms): from 10 s (32 k-points) to 35 s (36 k-points) on 4 vCPUs (AMD EPYC), summing to 1.8 min.", "r²SCAN relaxation in a fixed cell, 6 runs (cell with vacuum): from 92 s (56 atoms, 8 k-points, 8 steps) to 11 min (84 atoms, 8 k-points, 14 steps) on 16 vCPUs, summing to 24 min.", "r²SCAN single point with band energies, 3 runs (84 atoms, cell with vacuum): from 3.1 min to 7.8 min (both of those: 12 k-points, bands at 29 k-points) on 16 vCPUs, summing to 17 min.", "r²SCAN single point with band energies, 2 runs (28 atoms, bands at 1 k-point): 16 s (16 k-points) and 17 s (20 k-points) on 4 vCPUs (AMD EPYC).", "HSE06 single point with band energies (28 atoms, 16 k-points, bands at 1 k-point): 74 s on 16 vCPUs (AMD EPYC).", "HSE06 single point, 3 runs (56 atoms, cell with vacuum): from 6.6 min (4 k-points) to 15 min (6 k-points) on 16 vCPUs, summing to 32 min.", "Together these used 41 vCPU-hours.", "These runs were for 7 cuts of its faces together."]}}